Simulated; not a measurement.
{"formula": "Y2Ir4ZnGa3", "space_group": "P-4m2", "property": "optical response and colour of a metal", "method": {"name": "r²SCAN", "program": "dft", "known_error": "In our tests on 21 metals, its reflectance near 633 nm missed the measured one by 4 percentage points in the median, but by 19 to 28 in copper, TiN and AuAl₂, and in an earlier test by 38 in VN."}, "notes": ["The spectrum is that of independent particles, without local fields or spin–orbit coupling. The free electrons' damping isn't calculated, but taken as 0.1 eV. The transitions between bands are smeared by 0.1 eV, and their lifetimes, which would smooth peaks and dips, are left out.", "A reflectance is a flat surface's at normal incidence, and the colour is that of its mirror reflection in daylight. They and ε are means over polarisations. The film is free-standing and has that mean ε, and the sunlight is AM1.5G. The sphere is far smaller than the wavelength, and a value for a range is a mean over photon energy. The dip is the lowest clear local minimum from 390 to 750 nm, and its place is only rough.", "The lowest plasmon is taken as the first energy at which ε₁ rises through zero with an ε₂ under 2, or under 5 if that zero is sharp. The strongest peak of energy loss can lie far higher. Over 8 eV ε₁ often grazes zero, so the plasmon can be many eV wide, and another zero could have counted. Its energy hasn't been tested against measurement."], "values": {"unscreened_plasma_energy_of_free_electrons_eV": 3.77, "least_unscreened_plasma_energy_over_polarisations_eV": 3.03, "polarisation_of_plasmon_and_onset": "across c", "lowest_plasmon_eV": 14.39, "interband_onset_eV": null, "reflectance_percent": {"450 nm": 56, "550 nm": 55, "633 nm": 57, "650 nm": 57}, "permittivity_at_633_nm": {"ε1": 0.17, "ε2": 25}, "dip_in_reflectance": {"wavelength_nm": 510, "reflectance_percent": 53}, "interband_ε2": {"0.5 eV": 35, "0.75 eV": 36, "1 eV": 32, "1.25 eV": 24, "1.5 eV": 26, "2 eV": 24, "3 eV": 15, "5 eV": 6.4}, "colour_CIELAB": {"L*": 79, "a*": 2, "b*": -1, "C*": 2}, "sunlight_absorbed_by_an_opaque_piece_percent": 42, "daylight_through_a_10_nm_film_percent": 21, "width_of_hyperbolic_range_eV": 0.0, "absorption_of_a_small_sphere_in_water_um2_per_um3": {"400 to 700 nm": 13, "700 to 1350 nm": 4.8}, "mean_interband_ε2_from_800_to_2500_nm": 30}, "structure": {"cell": {"a": 4.196, "c": 10.135}, "sites": [["Y", "2g", 0, 0.5, 0.2373], ["Ir", "1a", 0, 0, 0], ["Ir", "1b", 0.5, 0.5, 0], ["Ir", "2g", 0, 0.5, 0.6339], ["Zn", "1c", 0.5, 0.5, 0.5], ["Ga", "1d", 0, 0, 0.5], ["Ga", "2g", 0, 0.5, 0.8724]], "relaxed_in": "r²SCAN", "starting_structure": "a calculated one from the Alexandria database"}, "ground_state": {"method": "r²SCAN", "program": "dft", "energy_above_hull_meV_per_atom": 23, "magnetic_order": "none"}, "notes_on_the_results": {"notes": ["The free electrons' plasma energy is 3.77 eV (4.1 across c and 3.0 along c). The plasmon is given for light polarised across c, where the crystal conducts best. That polarisation's ε₁ first rises through zero at 0.91 eV, but with an ε₂ of 23 that is too damped to count as a plasmon. The lowest zero that is sharp, or has little loss, is the plasmon at 14.39 eV.", "For light polarised across c, the ε₂ of the transitions between bands is already over 1 at 0.3 eV, the lowest energy that is looked at, so no onset is given. A clear window, in which it stays under 1 just above the plasmon, is looked for only where the plasmon lies under 5 eV.", "At 633 nm, depending on the polarisation, it reflects 58% across c and 54% along c, a contrast of 4 points.", "The absorption of a small sphere of it in water has no strong, clear peak between 0.5 and 5 eV, but rises to 61 μm² per μm³ by 5 eV. The sphere's plasmon needs ε₁ near −3.5 and a small ε₂.", "From 0.92 eV to 1.39 eV, ε₁ is negative for one polarisation and positive for another, and that is the widest of several such stretches. But to count as hyperbolic it has to be larger in size than ε₂ in both, and no such range is 0.05 eV wide. Within that stretch it comes nearest at 1.16 eV, where ε is 7.3 + 22i across c and −11 + 32i along c."]}, "run_times": {"this_property": ["r²SCAN single point with independent-particle optics (10 atoms, 384 k-points, 192-point k-mesh for the optics, 159 bands, k·p interpolation between the k-points): 1.8 min on 4 vCPUs (AMD EPYC)."]}}